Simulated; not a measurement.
{"series": "Loss of allyl from Si(allyl)Z3 as a radical, in the gas", "what_changes": "the ligand Z, which stays", "about": "These values are gathered from the members' own records, and the series may have further members that aren't given here. A pair of members is compared in the methods that have both. The methods disagree on it if two put it in opposite orders, each by more than any stated margin, and it's otherwise too close to tell if one is within that margin. Signs are counted likewise. A percentage is null where the mean size is within the margin. Agreement between methods doesn't show that they're right.", "quantities": [{"quantity": "the reaction's enthalpy at 298 K, in kJ/mol", "methods_and_checks": ["Single points, in Gaussian bases, on PBE0-D3(BJ) structures, with shared vibrational and spin–orbit terms. CCSD(T) is in a triple-zeta basis, with MP2's correction to quadruple zeta. A member may never have been made. The check that follows covers only the members that are marked as within it. On 36 measured main-group bond enthalpies (nearly all to H, halogens or alkyls, and none of them to Ga or In), ωB97M-V is off by a mean of 10 kJ/mol (3.1%), and passes the marks that were set beforehand."], "members": [{"member": "Si(allyl)H3 (Z = H)", "note": "The DFT code warned of allyl in CCSD(T) (reference not lowest), so that method's value is less sure.", "ωB97M-V": 304.7, "PBE0-D3(BJ)": 284.0, "r²SCAN-D4": 263.6, "ωB97M(2)": 307.0, "CCSD(T)": 298.2}, {"member": "Si(allyl)Me3 (Z = Me)", "note": "The DFT code warned of allyl in CCSD(T) (reference not lowest), so that method's value is less sure.", "ωB97M-V": 327.1, "PBE0-D3(BJ)": 301.3, "r²SCAN-D4": 282.5, "ωB97M(2)": 327.1, "CCSD(T)": 319.2}, {"member": "Si(allyl)F3 (Z = F)", "note": "The DFT code warned of allyl in CCSD(T) (reference not lowest), so that method's value is less sure.", "ωB97M-V": 357.6, "PBE0-D3(BJ)": 333.2, "r²SCAN-D4": 314.2, "ωB97M(2)": 355.5, "CCSD(T)": 352.3}, {"member": "Si(allyl)Cl3 (Z = Cl)", "note": "The DFT code warned of allyl in CCSD(T) (reference not lowest), so that method's value is less sure.", "ωB97M-V": 328.2, "PBE0-D3(BJ)": 304.0, "r²SCAN-D4": 282.4, "ωB97M(2)": 331.8, "CCSD(T)": 324.5}, {"member": "Si(allyl)(NMe2)3 (Z = NMe2, dimethylamido)", "note": "The DFT code warned of allyl in CCSD(T) (reference not lowest), so that method's value is less sure.", "ωB97M-V": 329.3, "PBE0-D3(BJ)": 299.7, "r²SCAN-D4": 277.4, "ωB97M(2)": 327.1, "CCSD(T)": 320.5}, {"member": "Si(allyl)(OMe)3 (Z = OMe, methoxo)", "note": "The DFT code warned of allyl in CCSD(T) (reference not lowest), so that method's value is less sure.", "ωB97M-V": 345.6, "PBE0-D3(BJ)": 318.8, "r²SCAN-D4": 297.3, "ωB97M(2)": 343.3, "CCSD(T)": 338.6}], "agreement": {"margin": 4.0, "all methods": {"on_each_member's_sign": {"agree": 6, "disagree": 0}, "on_each_pair's_order": {"agree": 12, "disagree": 0, "too_close_to_tell": 3}}, "PBE0-D3(BJ) against ωB97M-V": {"on_each_member's_sign": {"agree": 6, "disagree": 0}, "on_each_pair's_order": {"agree": 12, "disagree": 0, "too_close_to_tell": 3}, "mean_difference": -25.3, "mean_absolute_difference_as_percent_of_the_mean_size": 7.6, "mean_absolute_difference_in_changes_between_members_as_percent_of_their_mean_size": 16.7}, "r²SCAN-D4 against ωB97M-V": {"on_each_member's_sign": {"agree": 6, "disagree": 0}, "on_each_pair's_order": {"agree": 12, "disagree": 0, "too_close_to_tell": 3}, "mean_difference": -45.9, "mean_absolute_difference_as_percent_of_the_mean_size": 13.8, "mean_absolute_difference_in_changes_between_members_as_percent_of_their_mean_size": 21.8}, "ωB97M(2) against ωB97M-V": {"on_each_member's_sign": {"agree": 6, "disagree": 0}, "on_each_pair's_order": {"agree": 12, "disagree": 0, "too_close_to_tell": 3}, "mean_difference": -0.117, "mean_absolute_difference_as_percent_of_the_mean_size": 0.6, "mean_absolute_difference_in_changes_between_members_as_percent_of_their_mean_size": 14.0}, "CCSD(T) against ωB97M-V": {"on_each_member's_sign": {"agree": 6, "disagree": 0}, "on_each_pair's_order": {"agree": 12, "disagree": 0, "too_close_to_tell": 3}, "mean_difference": -6.53, "mean_absolute_difference_as_percent_of_the_mean_size": 2.0, "mean_absolute_difference_in_changes_between_members_as_percent_of_their_mean_size": 10.5}}}]}